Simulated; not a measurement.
{"formula": "WO3", "space_group": "P2_1/c", "property": "Bader charges", "method": {"name": "r²SCAN, with Bader's analysis of the density", "program": "our DFT code", "known_error": "In our tests on over 100 crystals, our DFT code's and VASP's mean charges of an element differed by 0.01 e in the median, and by about 0.3 e at most, in perchlorates, where our DFT code's match a calculation with all the electrons."}, "notes": ["Sites are numbered by element in the order of the structure's list, and are given only where an element's atoms differ by 0.05 e or more.", "A Bader charge is not an oxidation state: in a salt it's usually smaller, and in an alloy it also counts how the atoms share the space.", "Our own script averages the atoms' charges, and gives any maximum of the density on a bond between two like atoms of a non-metal or metalloid to those atoms.", "The values leave out spin–orbit coupling.", "The remaining notes are on the crystal's structure and ground state.", "The gap in r²SCAN is typically 20 to 30% too narrow, by our tests."], "structure": {"cell": {"a": 5.285, "b": 5.193, "c": 7.741, "beta": 91.37}, "sites": [["W", "4e", 0.2458, 0.2351, 0.2139], ["O", "4e", 0.0394, 0.5371, 0.2827], ["O", "4e", 0.2482, 0.1848, 0.4941], ["O", "4e", 0.4688, 0.5314, 0.7173]], "relaxed_in": "r²SCAN", "starting_structure": "a calculated one from the Materials Project"}, "values": {"mean_charges_e": {"W": 3.18, "O": -1.06}, "charges_of_unlike_sites_e": {"O1": -1.09, "O2": -1.02, "O3": -1.08}, "mean_basin_volumes_Å3": {"W": 9.0, "O": 14.5}}, "ground_state": {"method": "r²SCAN", "program": "our DFT code", "energy_above_hull_meV_per_atom": 0, "magnetic_order": "none"}, "run_times": {"this_property": ["Our DFT code, r²SCAN single point with Bader charges (16 atoms, 200 k-points): 9 s on 16 vCPUs (Intel Xeon)."]}}